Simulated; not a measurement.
{"subject": "A step of wet etching: the Si–O bond of Si(CH₃)₃–OSi(OH)₃, attacked in water by HF₂⁻, with 3 further water molecules", "context": "The cluster is a free molecule that stands for one site of a silylated oxide or low-k film, with no lattice to hold it. The etchant is met in buffered and dilute HF. Clusters and etchants are crossed systematically, so this needn't be a workable etch, and one step's rate isn't a film's etch rate.", "cluster_smiles": "C[Si:1](C)(C)[O:2][Si](O)(O)O", "etchant_smiles": "[F-:3].F", "numbered_atoms": "1 is the centre, 2 leaves it, and 3 or an atom like it attacks. Protons on N, O, S and halogens are free to move, so the names are of the starting forms.", "total_charge": -1, "method": {"search": "A learned potential (OrbMol-v2), with a correction for the solvent that we fitted to DFT, searched at random for the complexes, intermediates and saddles, with protons passing directly or by way of the other molecules. It kept only paths on which the named etchant breaks the named bond, though a water may bind the centre too, and which leave the cluster's other bonds whole. So an attack by another of the molecules, on another bond or on a capping group may be faster. Most of that search ran on a quicker network that we taught to copy the potential, which then refined the lowest. All structures are closed shells, so no path by way of radicals, or of the solid's own electrons and holes, was searched.", "structures_and_vibrations": "B3LYP-D4 in PySCF, in a C-PCM continuum of water with SMD's radii (but at least 2 Å for metals), then converged the lowest candidates, followed each saddle downhill to both its ends by relaxations in short steps, and gave the vibrations, by differences of its forces. Its basis is def2-SVP on H to F, and def2-TZVP on heavier atoms without the main groups' f functions, with diffuse functions on N, chalcogens and halogens. Every structure, vibration and energy here is from DFT or beyond. ", "energies": "Final energies are single points by PySCF, in the def2-TZVPD basis with density fitting, in SMD's continuum of water at 25 °C, with SMD18's radii for Br and I and at least 2 Å for each metal. Elements past Kr have def2's scalar-relativistic core potentials, and there is no other relativity, no spin–orbit coupling and no counterpoise correction. The second continuum is C-PCM, with 1.2 times the van der Waals radii (1.32 Å for H, and at least 2.4 Å for metals) and no surface tensions. The values in a vacuum are on the same structures. There most ions with two or more negative charges don't bind their last electrons, which only the basis holds in. CCSD(T) is a composite estimate of its basis limit in a vacuum, with ωB97M-V's solvation energy added: Hartree–Fock in quadruple zeta, MP2's correlation extrapolated from triple and quadruple zeta (both by PySCF), and Psi4's DLPNO-CCSD(T) less its local MP2 in triple zeta, with its normal cut-offs, but for a tight one on pairs and looser ones on triples. The bases are jun-cc-pV(n+d)Z for H, B to F and Al to Cl, cc-pwCVnZ for the d block, and aug-cc-pwCVnZ less its highest diffuse shell for the heavier p block, with core potentials from Cu on. The d block's outer cores and the heavier p block's d shells are correlated, and other cores are frozen. On 14 small reactions of ours, the local approximation was 0.014 eV (0.6% of their mean size) from canonical CCSD(T) on average, and at most 0.04 eV (3%), and bound every complex a little too weakly.", "charges_and_bond_orders": "Charges, Wiberg's bond orders (both in intrinsic atomic orbitals) and frontier levels are ωB97M-V's in SMD. Atoms are numbered by their lines in that point's own structure, and angles are in degrees.", "free_energies": "A free energy adds to each method's energy the zero-point and thermal terms of a rigid rotor and harmonic oscillator, with Grimme's free-rotor entropy for soft modes, at 1 mol/L. Each state is the lowest arrangement that was found for it, with no symmetry number or entropy of conformers, so values are for one bond. Changes of conformer and of hydrogen bonds, the moves of protons away from an intermediate's centre or within the reactants' and products' complexes, and a metal's uptake of water are all taken to be fast.", "barriers_and_rates": "The barrier is the largest rise in free energy along the path, from the separate reactants, their complex, or any intermediate that is reached before that rise's top. B3LYP-D4, with estimated thermal terms, judges which minima off the path are so reached. But where such a minimum seemed deep enough to raise the barrier, and its way in lay within about 30 kJ/mol of that top, ωB97M-V at 25 °C settles it for all methods. Every method's barrier is along the path that is lowest by ωB97M-V, which needn't be its own lowest. Rates are Eyring's, with no tunnelling or recrossing. The continuum is that of pure water at 25 °C at every temperature, which is a rough stand-in for a hot or concentrated bath, and its own entropy is counted in the energy. Bringing molecules together costs a gas's entropy here, so a barrier from the separate reactants probably grows too fast with temperature, by roughly 15 kJ/mol in 100 K, and these rates give no reliable activation energy."}, "known_errors": "These calculations missed their check against measurements, in every method. On 31 measured rates of molecules in water, ωB97M-V's barriers are 13 kJ/mol (17%) off on average, which is over a hundredfold in rate. It orders 49 of 53 clearly different pairs of molecules' rates rightly, but its differences are about as far off as the measured ones are large. Against 19 etch rates of Si, Ge and their compounds, each taken as one site's barrier, it's 27 kJ/mol (30%) off, and orders only 16 of 21 clear pairs rightly, so it doesn't predict selectivities. Its 22 activation energies are 30 kJ/mol (51%) too low on average. No molecule tested an oxidation, fluoride's attack on Si, or any bond of Si or Ge but Si–O, and nothing tested HfO₂, ZrO₂, a low-k film or any III–V compound but AlN. For Si–O bonds, ωB97M-V's barriers are 13 kJ/mol (19%) too high on average for four methylsiloxanes with H₃O⁺ and OH⁻, but 30 (30%) too low against six etch rates of silica. In our own tests, three new searches in place of the one, with an earlier and less thorough way of following them up, moved 102 barriers by 4 kJ/mol (6%) on average, 13 of them by over 10, and by at most 26. Converging and vibrating the structures again in a triple-zeta basis on every atom moved 21 smaller cases' barriers by 1.2 kJ/mol (1.4%) on average, and by at most 4. The forces leave out the grid's response. Adding it, on a finer grid, moved 34 structures' free energies by 0.3 kJ/mol on average (0.4% of a typical barrier), and by at most 3.", "separate_reactants": {"about": "The zero of every level is the cluster alone at 1 mol/L, and the etchant together with its waters at 1 mol/L, each in the continuum. The etchant's waters are arranged as in a further search, for forms with fewer hydrogen bonds, whose softer vibrations lower the free energy. ", "cluster": {"centre": "Si2", "centre's_charge": 1.6, "centre's_neighbours": [{"atoms": "Si2–O5", "group": "O(Si), which leaves", "length_ang": 1.676, "bond_order": 0.69, "charge": -1.01, "hydrogen_bonds_accepted": 0}, {"atoms": "Si2–C1", "group": "CH₃", "length_ang": 1.861, "bond_order": 0.84, "charge": -0.91, "angle_from_the_leaving_atom": 106}, {"atoms": "Si2–C3", "group": "CH₃", "length_ang": 1.864, "bond_order": 0.83, "charge": -0.92, "angle_from_the_leaving_atom": 108}, {"atoms": "Si2–C4", "group": "CH₃", "length_ang": 1.864, "bond_order": 0.83, "charge": -0.92, "angle_from_the_leaving_atom": 108}], "highest_filled_eV": -10.325, "lowest_empty_eV": 0.655, "imaginary_modes_counted_as_real_per_cm": ["32i"]}, "etchant_with_its_waters": {"molecules": "HF₂⁻ + 3 H₂O", "highest_filled_eV": -11.33, "imaginary_modes_counted_as_real_per_cm": ["52i"]}}, "mechanism": "associative: the centre takes a new group, and the bond breaks afterwards", "lowest_path_found": [{"point": "the reactants' complex", "molecules": "Si₂C₃H₁₂O₄ + HF₂⁻ + 3 H₂O", "free_energy_at_25_C_kJ_per_mol": {"ωB97M-V": 20.3, "PBE0-D3(BJ)": 12.6, "r²SCAN-D4": 9.0, "LC-ωPBE-D3(BJ)": 21.9, "CCSD(T)": 26.9, "ωB97M-V in C-PCM": 16.7}, "energy_without_thermal_terms_by_ωB97M-V_kJ_per_mol": -58.2, "centre": "Si2", "centre's_charge": 1.59, "centre's_neighbours": [{"atoms": "Si2–O5", "group": "O(Si), which leaves", "length_ang": 1.67, "bond_order": 0.7, "charge": -1.01, "hydrogen_bonds_accepted": 0}, {"atoms": "Si2–C1", "group": "CH₃", "length_ang": 1.863, "bond_order": 0.83, "charge": -0.91, "angle_from_the_leaving_atom": 107}, {"atoms": "Si2–C3", "group": "CH₃", "length_ang": 1.866, "bond_order": 0.82, "charge": -0.91, "angle_from_the_leaving_atom": 109}, {"atoms": "Si2–C4", "group": "CH₃", "length_ang": 1.865, "bond_order": 0.83, "charge": -0.91, "angle_from_the_leaving_atom": 108}]}, {"point": "saddle 1", "what": "Between the two ends of its descents, Si2–F10 forms, H27 moves from O14 to F11 and H32 moves from F10 to O14.", "unstable_mode_per_cm": "91i", "that_mode_mostly_changes": ["Si2–F10"], "free_energy_at_25_C_kJ_per_mol": {"ωB97M-V": 91.2, "PBE0-D3(BJ)": 97.5, "r²SCAN-D4": 86.2, "LC-ωPBE-D3(BJ)": 101.6, "CCSD(T)": 103.5, "ωB97M-V in C-PCM": 92.5}, "energy_without_thermal_terms_by_ωB97M-V_kJ_per_mol": 9.4, "note": "By ωB97M-V, with the thermal terms, it lies under a neighbouring minimum, and so is no barrier from that side.", "centre": "Si2", "centre's_charge": 1.54, "centre's_neighbours": [{"atoms": "Si2–O5", "group": "O(Si), which leaves", "length_ang": 1.799, "bond_order": 0.51, "charge": -1.03, "hydrogen_bonds_accepted": 1}, {"atoms": "Si2–C1", "group": "CH₃", "length_ang": 1.887, "bond_order": 0.83, "charge": -0.87, "angle_from_the_leaving_atom": 93}, {"atoms": "Si2–C3", "group": "CH₃", "length_ang": 1.885, "bond_order": 0.84, "charge": -0.88, "angle_from_the_leaving_atom": 94}, {"atoms": "Si2–C4", "group": "CH₃", "length_ang": 1.879, "bond_order": 0.83, "charge": -0.89, "angle_from_the_leaving_atom": 100}, {"atoms": "Si2–F10", "group": "F", "length_ang": 2.128, "bond_order": 0.23, "charge": -0.69, "hydrogen_bonds_accepted": 1, "angle_from_the_leaving_atom": 172}], "other_changing_bonds": [{"atoms": "F10–H32", "length_ang": 1.474, "bond_order": 0.18}, {"atoms": "F11–H27", "length_ang": 1.036, "bond_order": 0.52}, {"atoms": "O14–H27", "length_ang": 1.371, "bond_order": 0.29}, {"atoms": "O14–H32", "length_ang": 1.025, "bond_order": 0.66}]}, {"point": "intermediate 1", "what": "an adduct", "molecules": "Si₂C₃H₁₂O₄F⁻ + HF + 3 H₂O", "free_energy_at_25_C_kJ_per_mol": {"ωB97M-V": 94.5, "PBE0-D3(BJ)": 96.1, "r²SCAN-D4": 85.9, "LC-ωPBE-D3(BJ)": 104.1, "CCSD(T)": 105.5, "ωB97M-V in C-PCM": 94.0}, "energy_without_thermal_terms_by_ωB97M-V_kJ_per_mol": 11.1, "centre": "Si2", "centre's_charge": 1.58, "centre's_neighbours": [{"atoms": "Si2–O5", "group": "O(Si), which leaves", "length_ang": 1.983, "bond_order": 0.36, "charge": -1.03, "hydrogen_bonds_accepted": 1}, {"atoms": "Si2–C1", "group": "CH₃", "length_ang": 1.89, "bond_order": 0.81, "charge": -0.89, "angle_from_the_leaving_atom": 90}, {"atoms": "Si2–C3", "group": "CH₃", "length_ang": 1.89, "bond_order": 0.82, "charge": -0.89, "angle_from_the_leaving_atom": 89}, {"atoms": "Si2–C4", "group": "CH₃", "length_ang": 1.889, "bond_order": 0.81, "charge": -0.88, "angle_from_the_leaving_atom": 88}, {"atoms": "Si2–F11", "group": "F", "length_ang": 1.806, "bond_order": 0.42, "charge": -0.7, "hydrogen_bonds_accepted": 0, "angle_from_the_leaving_atom": 178}]}, {"point": "saddle 2", "what": "Between the two ends of its descents, Si2–O5 breaks and H27 moves from F11 to O5.", "unstable_mode_per_cm": "105i", "that_mode_mostly_changes": ["O5–H27", "F11–H27", "Si2–O5"], "free_energy_at_25_C_kJ_per_mol": {"ωB97M-V": 80.7, "PBE0-D3(BJ)": 87.0, "r²SCAN-D4": 77.2, "LC-ωPBE-D3(BJ)": 90.7, "CCSD(T)": 91.7, "ωB97M-V in C-PCM": 79.9}, "energy_without_thermal_terms_by_ωB97M-V_kJ_per_mol": 6.4, "note": "By ωB97M-V, with the thermal terms, it lies under a neighbouring minimum, and so is no barrier from that side.", "centre": "Si2", "centre's_charge": 1.56, "centre's_neighbours": [{"atoms": "Si2–O5", "group": "O(Si), which leaves", "length_ang": 2.103, "bond_order": 0.29, "charge": -0.96, "hydrogen_bonds_accepted": 1}, {"atoms": "Si2–C1", "group": "CH₃", "length_ang": 1.879, "bond_order": 0.84, "charge": -0.88, "angle_from_the_leaving_atom": 86}, {"atoms": "Si2–C3", "group": "CH₃", "length_ang": 1.879, "bond_order": 0.84, "charge": -0.89, "angle_from_the_leaving_atom": 88}, {"atoms": "Si2–C4", "group": "CH₃", "length_ang": 1.881, "bond_order": 0.83, "charge": -0.88, "angle_from_the_leaving_atom": 88}, {"atoms": "Si2–F10", "group": "F", "length_ang": 1.797, "bond_order": 0.42, "charge": -0.64, "hydrogen_bonds_accepted": 1, "angle_from_the_leaving_atom": 178}], "other_changing_bonds": [{"atoms": "O5–H27", "length_ang": 1.246, "bond_order": 0.38}, {"atoms": "F11–H27", "length_ang": 1.11, "bond_order": 0.44}]}, {"point": "the products' complex", "molecules": "SiC₃H₉F + SiH₄O₄ + F⁻ + 3 H₂O", "free_energy_at_25_C_kJ_per_mol": {"ωB97M-V": 24.4, "PBE0-D3(BJ)": 21.6, "r²SCAN-D4": 12.9, "LC-ωPBE-D3(BJ)": 33.3, "CCSD(T)": 30.3, "ωB97M-V in C-PCM": 26.6}, "energy_without_thermal_terms_by_ωB97M-V_kJ_per_mol": -56.1, "centre": "Si2", "centre's_charge": 1.64, "centre's_neighbours": [{"atoms": "Si2–O5", "group": "OH(Si), which leaves", "length_ang": 4.101, "bond_order": 0, "charge": -0.95, "hydrogen_bonds_accepted": 0}, {"atoms": "Si2–C1", "group": "CH₃", "length_ang": 1.854, "bond_order": 0.85, "charge": -0.92}, {"atoms": "Si2–C3", "group": "CH₃", "length_ang": 1.854, "bond_order": 0.85, "charge": -0.92}, {"atoms": "Si2–C4", "group": "CH₃", "length_ang": 1.855, "bond_order": 0.85, "charge": -0.92}, {"atoms": "Si2–F10", "group": "F", "length_ang": 1.672, "bond_order": 0.57, "charge": -0.57, "hydrogen_bonds_accepted": 2}]}], "barrier": {"at_25_C_kJ_per_mol": {"ωB97M-V": 94.5, "PBE0-D3(BJ)": 97.5, "r²SCAN-D4": 86.2, "LC-ωPBE-D3(BJ)": 104.1, "CCSD(T)": 105.5, "ωB97M-V in C-PCM": 94.0}, "range_over_the_methods_kJ_per_mol": 19.3, "that_range_as_percent_of_ωB97M-V's_barrier": 20, "by_ωB97M-V_it_runs": "from the separate reactants to intermediate 1", "its_parts_by_ωB97M-V_kJ_per_mol": {"energy_in_a_vacuum": -53.5, "the_continuum": 64.6, "zero_point_energy": 15.5, "thermal_enthalpy": -7.8, "minus_T_times_entropy": 75.7}, "the_same_rise_by_the_structures'_B3LYP-D4_kJ_per_mol": 103.4}, "rates": [{"celsius": 25, "barrier_by_ωB97M-V_kJ_per_mol": 94.5, "log10_of_the_rate_per_second_with_1_mol_per_L_of_etchant": {"ωB97M-V": -3.8, "PBE0-D3(BJ)": -4.3, "r²SCAN-D4": -2.3, "LC-ωPBE-D3(BJ)": -5.5, "CCSD(T)": -5.7, "ωB97M-V in C-PCM": -3.7}, "log10_of_the_dilute_rate_constant_from_the_separate_reactants_by_ωB97M-V_L_per_mol_s": -3.8}, {"celsius": 80, "barrier_by_ωB97M-V_kJ_per_mol": 107.8, "log10_of_the_rate_per_second_with_1_mol_per_L_of_etchant": {"ωB97M-V": -3.1, "PBE0-D3(BJ)": -3.5, "r²SCAN-D4": -1.8, "LC-ωPBE-D3(BJ)": -4.5, "CCSD(T)": -4.7, "ωB97M-V in C-PCM": -3.0}}], "net_reaction": {"about": "That bond's reaction with the neutral reagent, between separate molecules in the continuum with no explicit water, each at 1 mol/L but for water, which is pure. Against eight measured equilibria, ωB97M-V's net reactions are 28 kJ/mol (109%) too favourable for the four in which HF replaces a borate's OH, and 6 (47%) off on average for the rest. Against the NBS tables (Wagman et al., J. Phys. Chem. Ref. Data 11, Suppl. 2, 1982), ωB97M-V in SMD hydrates a lone HF 14 kJ/mol (43%) too weakly, and a water 4 kJ/mol (16%) too strongly, which by itself makes the side with HF too high.", "smiles": "C[Si](C)(C)O[Si](O)(O)O + F >> C[Si](C)(C)F + O[Si](O)(O)O", "free_energy_at_25_C_kJ_per_mol": {"ωB97M-V": -38.7, "PBE0-D3(BJ)": -36.5, "r²SCAN-D4": -41.7, "LC-ωPBE-D3(BJ)": -35.2, "CCSD(T)": -36.7, "ωB97M-V in C-PCM": -35.7}, "energy_without_thermal_terms_by_ωB97M-V_kJ_per_mol": -29.1}, "other_saddles_or_held_points": {"about": "These are the structures' own B3LYP-D4 energies, with no thermal terms, above the reactants' complex. None is on the paths above.", "list": [{"between": ["the reactants' complex", "the products' complex"], "is_a_saddle": true, "energy_kJ_per_mol": 98.3, "changing_bonds_ang": ["Si–F 2.42", "O–H 1.44", "F–H 1.01"]}]}, "starts_in_the_search": 9394, "series": ["Si–OSi(OH)₃, with OH or CH₃ on the centre, in which what changes is the number of CH₃ groups on the centre", "Si(CH₃)₃–OSi(OH)₃ with each etchant"], "structures_ang": {"the separate cluster": ["C 0.528 1.488 2.069", "Si 0.647 0.422 0.548", "C 1.447 1.340 -0.864", "C 1.530 -1.180 0.903", "O -0.928 0.057 0.106", "Si -1.859 -0.747 -0.932", "O -2.754 -1.910 -0.203", "O -0.844 -1.360 -2.069", "O -3.027 0.198 -1.583", "H 0.018 0.955 2.888", "H -0.031 2.415 1.860", "H 1.535 1.771 2.421", "H 0.890 2.262 -1.099", "H 1.481 0.718 -1.773", "H 2.481 1.623 -0.605", "H 1.024 -1.739 1.708", "H 1.561 -1.822 0.007", "H 2.569 -0.990 1.221", "H -2.290 -2.606 0.285", "H -1.220 -1.874 -2.798", "H -2.757 0.979 -2.088"], "the reactants' complex": ["C 2.393 0.441 -1.446", "Si 0.777 -0.480 -1.359", "C -0.297 -0.094 -2.835", "C 1.041 -2.319 -1.193", "O -0.002 0.043 0.023", "Si -1.473 0.344 0.644", "O -2.171 1.613 -0.107", "O -2.503 -0.908 0.462", "O -1.282 0.603 2.258", "F 1.283 3.485 0.984", "F 0.418 2.470 2.840", "O -0.408 3.396 -1.071", "O -1.486 -3.186 1.524", "O -0.651 -1.693 3.669", "H 2.219 1.527 -1.513", "H 3.010 0.246 -0.553", "H 2.970 0.132 -2.333", "H 0.181 -0.446 -3.765", "H -1.280 -0.588 -2.751", "H -0.467 0.991 -2.929", "H 1.612 -2.714 -2.050", "H 1.598 -2.556 -0.272", "H 0.074 -2.849 -1.156", "H -1.553 2.292 -0.492", "H -2.193 -1.784 0.815", "H -0.637 1.318 2.518", "H -0.721 -3.439 0.985", "H 0.264 3.441 -0.348", "H 0.059 3.008 -1.827", "H 0.862 2.987 1.890", "H -1.103 -2.762 2.332", "H 0.306 -1.692 3.824", "H -0.839 -0.828 3.232"], "saddle 1": ["C 0.885 1.129 -0.689", "Si 0.228 -0.630 -0.881", "C -1.572 -1.107 -1.171", "C 1.484 -1.948 -1.342", "O 0.141 -0.903 0.895", "Si 1.104 -1.296 2.119", "O 0.809 -0.381 3.441", "O 2.710 -1.119 1.787", "O 0.929 -2.879 2.555", "F 0.130 -0.099 -2.940", "F -2.488 2.333 -0.917", "O 0.052 2.191 3.015", "O -1.873 1.008 1.506", "O -1.496 1.796 -3.043", "H 1.595 1.165 0.153", "H 0.067 1.826 -0.450", "H 1.392 1.498 -1.591", "H -1.947 -1.741 -0.353", "H -2.224 -0.223 -1.233", "H -1.678 -1.657 -2.118", "H 1.380 -2.834 -0.693", "H 2.513 -1.566 -1.222", "H 1.371 -2.274 -2.386", "H 0.593 0.578 3.307", "H 3.078 -1.615 1.041", "H 0.027 -3.226 2.618", "H -2.039 2.094 -1.820", "H 0.673 2.655 2.433", "H -0.696 1.914 2.424", "H -2.071 1.435 0.649", "H -1.246 0.280 1.298", "H -0.818 1.028 -3.014", "H -1.013 2.568 -3.377"], "intermediate 1": ["C 0.342 -2.895 0.829", "Si 1.215 -1.255 1.178", "C 1.044 -0.466 2.886", "C 2.153 -0.404 -0.223", "O -0.396 -0.255 0.599", "Si -1.722 -0.466 -0.251", "O -2.779 0.786 -0.188", "O -1.268 -0.732 -1.836", "O -2.689 -1.709 0.255", "F -2.480 2.991 -1.679", "F 2.712 -2.104 1.727", "O 0.484 1.007 -3.051", "O -0.134 3.106 -1.524", "O 0.210 2.307 0.983", "H 1.018 -3.755 0.945", "H -0.496 -3.038 1.533", "H -0.068 -2.930 -0.194", "H 1.287 -1.199 3.672", "H 0.042 -0.059 3.083", "H 1.769 0.361 2.988", "H 3.238 -0.586 -0.183", "H 1.982 0.683 -0.225", "H 1.780 -0.786 -1.188", "H -2.648 1.584 -0.749", "H -1.973 -0.944 -2.467", "H -2.248 -2.543 0.470", "H 0.188 2.345 -2.088", "H 1.383 0.674 -2.908", "H -0.105 0.331 -2.636", "H -1.378 3.076 -1.624", "H 0.051 2.841 -0.572", "H -0.475 2.694 1.548", "H -0.037 1.340 0.891"], "saddle 2": ["C 1.119 -2.125 1.692", "Si 0.905 -0.778 0.400", "C 0.921 1.015 0.964", "C 0.427 -1.248 -1.358", "O -1.138 -0.840 0.898", "Si -2.267 0.196 1.417", "O -2.418 1.539 0.507", "O -2.004 0.812 2.924", "O -3.698 -0.638 1.470", "F 2.642 -0.756 -0.059", "F -2.173 -2.899 0.425", "O 0.948 2.670 -2.274", "O 3.210 1.159 -1.849", "O -1.543 1.555 -2.029", "H 0.514 -3.010 1.436", "H 2.169 -2.442 1.787", "H 0.771 -1.770 2.675", "H 0.266 1.635 0.335", "H 0.558 1.100 2.000", "H 1.934 1.441 0.921", "H 0.939 -2.186 -1.634", "H -0.651 -1.384 -1.516", "H 0.785 -0.474 -2.056", "H -2.088 1.523 -0.432", "H -2.031 0.189 3.664", "H -3.654 -1.546 1.124", "H -1.630 -1.953 0.631", "H 1.025 3.404 -1.645", "H 1.744 2.107 -2.102", "H 3.470 0.719 -2.672", "H 3.043 0.427 -1.210", "H -1.472 0.639 -2.338", "H -0.623 1.917 -2.098"], "the products' complex": ["C 0.866 0.079 -2.428", "Si 1.456 -1.371 -1.436", "C 0.238 -2.769 -1.389", "C 3.169 -1.919 -1.889", "O -2.231 -0.125 -0.141", "Si -2.543 1.449 0.185", "O -2.934 1.666 1.752", "O -1.317 2.412 -0.314", "O -3.879 1.916 -0.649", "F 1.572 -0.818 0.137", "F -1.446 0.508 3.462", "O 1.099 1.939 0.738", "O -0.773 -1.340 1.770", "O 0.616 2.051 3.420", "H -0.120 0.419 -2.079", "H 1.572 0.923 -2.360", "H 0.776 -0.207 -3.490", "H 0.149 -3.216 -2.393", "H 0.564 -3.558 -0.692", "H -0.759 -2.419 -1.081", "H 3.177 -2.301 -2.924", "H 3.884 -1.083 -1.829", "H 3.517 -2.727 -1.226", "H -2.368 1.214 2.454", "H -0.406 2.230 0.049", "H -3.784 2.099 -1.595", "H -0.959 -0.667 2.484", "H 0.959 1.998 1.718", "H 1.333 1.010 0.572", "H 0.136 -1.171 1.474", "H -1.689 -0.633 0.523", "H -0.200 1.474 3.485", "H 0.327 2.935 3.691"]}, "run_times": ["search by a learned potential (OrbMol-v2) plus a model of solvation (33 atoms): 1,054 s on 32 vCPUs (AMD EPYC).", "convergence of saddles, with the descents to their ends, by B3LYP-D4 in C-PCM water, in PySCF, 3 runs (33 atoms): 1,155 to 2,465 s each on 16 vCPUs (AMD EPYC, Intel Xeon).", "relaxation of the lowest candidates by B3LYP-D4 in C-PCM water, in PySCF, 3 runs (33 atoms): 618 to 777 s each on 16 vCPUs (AMD EPYC, Intel Xeon).", "vibrations by B3LYP-D4 in C-PCM water, in PySCF, 5 runs (33 atoms): 780 to 1,094 s each on 32 vCPUs (AMD EPYC).", "search by a learned potential (OrbMol-v2) plus a model of solvation, 3 runs (12 to 21 atoms): 19 to 333 s each on 16 vCPUs (AMD EPYC, Intel Xeon).", "relaxation of the lowest candidates by B3LYP-D4 in C-PCM water, in PySCF (21 atoms): 327 s on 8 vCPUs (AMD EPYC).", "vibrations by B3LYP-D4 in C-PCM water, in PySCF (21 atoms): 338 s on 16 vCPUs (AMD EPYC).", "relaxation of the lowest candidates by B3LYP-D4 in C-PCM water, in PySCF, 4 runs (2 to 14 atoms): 12 to 105 s each on 4 vCPUs (AMD EPYC).", "vibrations by B3LYP-D4 in C-PCM water, in PySCF, 4 runs (2 to 14 atoms): 7 to 202 s each on 4 vCPUs (AMD EPYC).", "search by a learned potential (OrbMol-v2) plus a model of solvation, 2 runs (2 to 9 atoms): 11 to 208 s each on 4 vCPUs (AMD EPYC).", "def2-TZVPD single points in PySCF, in four functionals in SMD water, and in ωB97M-V also in C-PCM and a vacuum, 5 runs (33 atoms): 858 to 964 s each on 8 vCPUs (AMD EPYC).", "def2-TZVPD single points in PySCF, in four functionals in SMD water, and in ωB97M-V also in C-PCM and a vacuum, 5 runs (2 to 21 atoms): 11 to 441 s each on 4 vCPUs (AMD EPYC, Intel Xeon)."]}